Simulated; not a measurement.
{"formula": "SrPt3In3", "space_group": "P6_3/m", "property": "plasma frequency and Fermi velocity", "method": {"name": "r²SCAN", "program": "The DFT code and BoltzTraP2 26.3.1", "known_error": "In our tests on 28 metals, its plasma frequencies missed the measured ones by 13% in the median and were mostly too high, most of all in the magnets Fe and FeSn, at 1.7 and 2.6 times the measured."}, "notes": ["BoltzTraP2 interpolated the bands from 510 irreducible k-points. The sums over the Fermi surface are at 300 K, without spin–orbit coupling. The plasma frequency is Drude's, unscreened. All electrons are taken to have one mean free path λ, which isn't calculated. Correlations that make electrons heavier are left out."], "values": {"plasma_frequency_eV": 3.12, "rms_fermi_velocity_1e5_m_per_s": 5.7, "resistivity_times_mean_free_path_1e-16_ohm_m2": 32.5, "lowest_plasma_frequency_eV": 2.04, "highest_plasma_frequency_eV": 4.57, "resistivity_times_mean_free_path_along_best_axis_1e-16_ohm_m2": 16.5, "resistivity_times_mean_free_path_along_worst_axis_1e-16_ohm_m2": 63.4}, "structure": {"cell": {"a": 9.314, "c": 4.431}, "sites": [["Sr", "2c", "1/3", "2/3", 0.25], ["Pt", "6h", 0.4342, 0.0434, 0.25], ["In", "6h", 0.3122, 0.2496, 0.25]], "relaxed_in": "r²SCAN", "starting_structure": "a calculated one from the Alexandria database"}, "ground_state": {"method": "r²SCAN", "program": "dft", "energy_above_hull_meV_per_atom": 88, "magnetic_order": "none"}, "notes_on_the_results": {"notes": ["The plasma frequency is 2.04 eV in the ab plane and 4.57 along c, with a root mean square of 3.12. On their own k-mesh, these sums have 0.27 states per eV and atom at the Fermi level.", "The resistivity times λ is 63.4 × 10⁻¹⁶ Ω m² in the ab plane and 16.5 along c, with a harmonic mean of 32.5.", "The remaining notes are on the crystal's structure and ground state.", "Another structure of this formula, one from OQMD in space group Pmmn, lies 75 meV per atom below the crystal."]}, "run_times": {"this_property": ["r²SCAN single point with band energies, 7 runs (14 atoms, 225 k-points): from 8 s (bands at 30 k-points) to 32 s (bands at 320 k-points) on 16 vCPUs, summing to 2.5 min.", "BoltzTraP2, band interpolation and Boltzmann transport, 4 runs (14 atoms): from 5 s (5 bands, 30 irreducible k-points) to 5 s (6 bands, 510 irreducible k-points) on 4 vCPUs (Intel Xeon), summing to 20 s.", "Together these used 42 vCPU-minutes."]}}